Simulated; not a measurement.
{"formula": "BaPdF6", "space_group": "R-3", "property": "refractive index and optical absorption", "method": {"name": "r²SCAN by independent particles, moved to HSE06's gap, without excitons, local fields, phonons or spin–orbit coupling", "program": "dft", "known_error": "In our tests on 54 crystals with direct gaps over 1.2 eV, it missed the refractive index measured below the gap by 3% on average, while Abbe numbers were about a quarter too high, and absorption near the edge was often only half the measured."}, "notes": ["If this gap lies between the filled and the empty d levels of Pd, excitations within that shell can absorb light far below it.", "The onsets share the error of HSE06's gap. We have no test on such crystals, and in our tests on nine compounds of Pd, Pt or Ir without moments, none an oxide, fluoride or chloride, HSE06 missed the measured gap by 0.3 eV on average, either way.", "Coordinates of k are in the reciprocal axes of the conventional cell.", "The remaining notes are on the crystal's structure and ground state.", "In our tests on compounds of Rh, Ir, Pd, Pt or Au with oxygen or a halogen, the gap in r²SCAN was typically 30 to 50% narrower than HSE06's, which may itself be too wide."], "structure": {"cell": {"a": 5.366, "c": 15.119}, "sites": [["Ba", "3a", 0, 0, 0], ["Pd", "3b", 0, 0, 0.5], ["F", "18f", 0.0118, 0.4331, 0.0921]], "relaxed_in": "r²SCAN", "starting_structure": "a calculated one from the Alexandria database"}, "values": {"refractive_index_at_long_wavelengths": 1.66, "electronic_permittivity": 2.76, "refractive_index_at_589_nm": 1.69, "refractive_index_at_589_nm_by_polarisation": {"across c": 1.69, "along c": 1.7}, "birefringence_at_long_wavelengths": 0.013, "birefringence_at_589_nm": 0.014, "abbe_number": 33, "onset_of_direct_absorption_at_1_per_μm_eV": 4.59, "onset_above_band_gap_eV": 0.12, "onset_of_direct_absorption_at_10_per_μm_eV": 6.07, "direct_absorption_at_589_nm_per_μm": 0, "efficiency_of_an_ideal_solar_cell_0.5_μm_thick_by_direct_absorption_percent": 0.0}, "ground_state": {"method": "r²SCAN", "program": "dft", "energy_above_hull_meV_per_atom": 55, "magnetic_order": "none"}, "notes_on_the_results": {"notes": ["Every transition is moved up by 1.79 eV, which makes the least direct gap 4.54 eV, as in HSE06. The band gap in HSE06 is 4.47 eV, and without phonons nothing is absorbed between the two.", "The transition across r²SCAN's least direct gap, at the zone-boundary point k = (0, 0.5, 1), is forbidden or nearly so: its Kane energy 2|p|²/m is under 0.01 eV. The first transition at that point whose mean Kane energy is 1 eV or more lies 2.93 eV higher.", "The polarisations' onsets lie close together: their spread, from where one reaches 1 per μm to where all do, is 0.07 eV.", "Up to 12 eV, the mean ε₂, smoothed by 0.1 eV, has peaks of 0.54 at 4.9 eV, 4.4 at 6.8 eV and 9.9 at 7.8 eV.", "The remaining notes are on the crystal's structure and ground state.", "The crystal lies 55 meV per atom above another structure of this formula, one built by analogy with a form of BaNiF₆, in space group R-3m."]}, "run_times": {"this_property": ["HSE06 single point with band energies (8 atoms, 81 k-points, bands at 4 k-points): 14 s on 16 vCPUs (AMD EPYC).", "r²SCAN single point with independent-particle optics (8 atoms, 162 k-points, 81-point k-mesh for the optics, 72 bands, k·p interpolation between the k-points): 32 s on 4 vCPUs (Intel Xeon).", "r²SCAN single point with independent-particle optics (8 atoms, 162 k-points, 1 k-point for the optics, 24 empty bands): 14 s on 4 vCPUs (Intel Xeon).", "Together these used 6.8 vCPU-minutes."]}}